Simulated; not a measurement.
{"material": "amorphous Sc₄₉Zr₃₀Hf₂₁ oxide", "nominal_atomic_percent": {"Hf": 7.62, "O": 63.7, "Sc": 17.79, "Zr": 10.89}, "how_its_cells_were_made": "The learned potential PET-MAD-S 1.6 cooled 6 melts of about 101 atoms (starting temperature 3800 to 4400 K) at 83 to 860 K/ps, with its pressure corrected to DFT's, to 45% of their starting temperature, and then to 300 K in a few ps. VASP, in r²SCAN+rVV10 without spin, then relaxed each glass's atoms and volume at 0 K. Springs kept the hot anions from pairing. So fast a quench leaves more disorder than a real glass has, and the composition may really crystallise or unmix.", "cell": "Number 1 of 6. One cell's values scatter about the glass's.", "atoms_in_the_cell": {"Hf": 8, "O": 65, "Sc": 18, "Zr": 11}, "structure": {"method": "A learned potential's quench, last relaxed in r²SCAN+rVV10 by our DFT code.", "cubic_cell_side_angstrom": 10.702, "positions_angstrom": {"Hf": [[0.01, 5.24, 3.61], [10.08, 7.46, 6.14], [5.85, 3.52, 5.35], [6.66, 0.85, 2.86], [7.72, 7.12, 3.8], [4.58, 9.04, 8.86], [7.12, 0.74, 10.39], [3.46, 0.13, 4.01]], "O": [[0.72, 6.97, 4.58], [0.93, 3.88, 4.87], [8.89, 8.67, 5.01], [0.0, 9.37, 6.89], [1.12, 6.07, 2.11], [8.37, 9.77, 10.18], [0.68, 8.69, 1.98], [6.42, 7.49, 2.35], [5.4, 5.14, 9.24], [2.95, 8.6, 10.17], [9.35, 3.59, 3.77], [6.52, 2.2, 8.95], [8.77, 8.43, 2.09], [6.07, 2.1, 0.84], [10.53, 0.36, 3.69], [3.51, 0.85, 5.88], [3.77, 7.0, 1.93], [2.85, 5.92, 7.46], [8.41, 3.58, 0.65], [9.39, 2.04, 6.22], [6.46, 7.74, 5.25], [3.25, 4.24, 1.73], [0.85, 1.08, 6.11], [3.61, 6.73, 4.42], [7.43, 3.95, 6.59], [0.78, 3.01, 9.97], [10.11, 4.2, 7.6], [0.32, 6.82, 7.79], [3.36, 0.2, 8.45], [5.84, 4.81, 1.29], [6.74, 2.73, 3.6], [7.86, 4.83, 9.0], [3.77, 3.03, 9.98], [4.13, 3.86, 4.34], [5.28, 5.36, 6.38], [6.38, 1.48, 6.07], [9.11, 1.43, 9.22], [9.21, 5.93, 5.0], [6.37, 10.14, 1.28], [2.88, 5.65, 10.02], [0.42, 3.39, 1.89], [5.44, 7.46, 7.96], [0.83, 0.5, 8.68], [4.65, 1.29, 2.81], [2.84, 0.93, 0.61], [0.34, 8.7, 9.98], [2.3, 1.76, 3.73], [5.26, 9.81, 6.91], [0.37, 5.92, 10.32], [2.12, 2.94, 7.66], [2.36, 9.28, 4.85], [0.12, 0.38, 0.73], [4.48, 3.02, 6.86], [6.65, 5.3, 3.93], [8.4, 1.04, 1.56], [5.77, 10.53, 9.33], [8.31, 10.49, 7.15], [7.95, 0.15, 4.26], [9.12, 5.9, 2.42], [2.9, 8.44, 7.57], [5.45, 9.98, 3.93], [8.69, 7.02, 10.44], [8.5, 6.91, 7.41], [5.45, 7.98, 10.61], [3.07, 9.53, 2.34]], "Sc": [[4.64, 5.44, 3.15], [2.1, 10.26, 6.85], [4.64, 6.12, 0.24], [9.9, 2.27, 0.44], [7.74, 4.13, 2.51], [2.43, 1.67, 9.48], [2.73, 2.82, 5.53], [6.68, 3.85, 10.27], [4.96, 8.77, 1.92], [3.77, 4.35, 8.26], [7.39, 8.3, 0.53], [9.64, 10.24, 2.16], [4.94, 1.09, 7.5], [9.55, 5.81, 8.89], [0.42, 2.29, 3.62], [9.2, 4.03, 5.79], [4.1, 7.06, 6.35], [7.79, 1.9, 7.44]], "Zr": [[2.24, 7.77, 3.38], [10.2, 7.18, 1.07], [9.75, 0.03, 5.53], [1.75, 9.81, 0.62], [9.88, 10.05, 8.88], [0.22, 2.4, 7.76], [6.75, 9.69, 5.63], [6.71, 5.89, 7.69], [1.59, 4.53, 0.58], [1.91, 7.13, 8.9], [4.12, 2.45, 1.28]]}}, "density": {"method": "The volume that VASP's r²SCAN+rVV10 gave after the learned potential's quench.", "known_error": "It was 4% from the measured density (root mean square) in 45 oxide glasses and dense films.", "g_per_cm3": 5.8}, "thermal_conductivity": {"method": "Calculated by the harmonic theory of Allen and Feldman, in r²SCAN+rVV10 without spin, by our plane-wave PAW DFT code. That relaxed the cell's atoms again at its volume, to 0.003 eV/Å, and found its force constants by perturbation theory, at 500 eV and Γ. They were interpolated to 4×4×4 wavevectors, with the long-ranged forces of the Born charges. A mode's diffusivity sums its couplings to the others by the heat flux, and we gave that sum's delta function a Gaussian's standard deviation of 1.1 meV, which is four spacings of the lower half of the modes. The modes have Bose–Einstein statistics, and the structure is frozen at every temperature. Anharmonicity, the long free paths of sound waves, any electrons' heat and a film's interfaces are left out.", "known_error": "It usually reads low, and it failed its check on films. For about 55 bulk oxide glasses at room temperature, it gave a median 0.8 of the measured value, and 0.65 to 1.1 for eight in ten. About a quarter of those were measured as diffusivities, which we multiplied by our own heat capacities. For 19 oxide and nitride films the median was 0.8 too, but that range was 0.5 to 1.6, and it predicted the changes between one laboratory's films no better than assuming none. In–Zn and In–Ga–Zn oxides read 0.45 to 0.75, and no oxide of Hf or Zr could be checked. Other temperatures are nearly unchecked, and the cold values can be much lower still, as Si₃N₄'s was at 100 K.", "at_300_k_w_per_m_k": 1.06, "along_x_y_and_z_at_300_k_w_per_m_k": [1.13, 1.03, 1.02], "by_temperature_w_per_m_k": {"100 K": 0.495, "150 K": 0.716, "200 K": 0.874, "250 K": 0.984, "300 K": 1.06, "400 K": 1.15, "500 K": 1.2, "600 K": 1.23}}, "dielectric_response": {"method": "Perturbation theory in r²SCAN+rVV10 by our DFT code, on a shifted 2×2×2 mesh, with the ions' part from the harmonic modes at Γ. One soft mode can dominate that part in a cell.", "known_error": "These weren't themselves checked against measurements. In 356 oxide cells both constants were a median 2% above those of a method in VASP, whose static constant erred by about 25% against measured oxides. That one was 1.6 to 1.8 times too high for five of nine films with much La or Zr, and only 0.4 to 0.6 of the four highest measured constants, those of Nb₂O₅, SrTa₂O₆, LaLuO₃ and a bismuth borate.", "electronic_dielectric_constant": 4.55, "static_dielectric_constant": 23.0, "mean_born_charges_e": {"Hf": 5.02, "O": -2.54, "Sc": 3.83, "Zr": 5.08}}, "notes_on_the_results": {"remarks": ["1 of the 6 melts showed Bragg peaks at first, and ended amorphous only when cooled again, faster."]}, "run_times": ["r²SCAN+rVV10 relaxation, perturbation theory with a field and Allen–Feldman sums in our DFT code (102 atoms): 773 s on 16 vCPUs (AMD EPYC)."]}